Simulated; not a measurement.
{"formula": "Y8Si3Te3S", "space_group": "R-3m", "property": "orbital make-up of the electronic states", "method": {"name": "r²SCAN+rVV10, with Löwdin's projections of the states", "program": "our DFT code", "known_error": "In our tests on 61 crystals, our DFT code and VASP agreed within 0.05 eV on a centre and 1 point on a share nine times in ten, but another choice of orbitals often changes a share by 10 to 60% of itself, and typically moves a centre by 0.1 eV, or by 0.3 for an early metal's d and 0.7 for a metal's p."}, "notes": ["Our DFT code projects the states on free atoms' orbitals, made orthogonal by Löwdin's method, and our own script averages over energy, so counts and shares are approximate.", "A shell's centre is the mean energy of the middle 80% of its filled states, over all its element's atoms, and its marks are the means around their 10% and 90% points. Its count includes its share of the bonds, so a formally empty shell has one too.", "Energies are from the Fermi level, and states are counted down to −17 eV. A shell may have gaps between its marks, so its centre is a mean and needn't be a level. Weight in a distant band can pull a mark far out, and the centre too.", "Densities of states are of both spins, and are converged to about 5%, except beside narrow peaks and in dips. Those at the Fermi level are averaged over about 0.1 eV, so beside a steep edge they take in its tail.", "The rest of the states lies in shells that aren't named, such as most elements' outer s, or in no orbital, as between the atoms. Most metals' empty p shells aren't projected on, so their neighbours' counts and shares take in part of that weight.", "The d shell of Y is wide enough to take in part of the neighbours' states, so its weight in the filled states and at the Fermi level can be too high.", "These states are calculated without spin–orbit coupling, which would split Te 5p."], "values": {"filled_shells": {"Y 4d": {"electrons_per_atom": 2.0, "centre_eV": -2.59, "lower_mark_eV": null, "upper_mark_eV": -0.3}, "Si 3p": {"electrons_per_atom": 3.3, "centre_eV": -1.83, "lower_mark_eV": -3.1, "upper_mark_eV": -1.1}, "Te 5s": {"electrons_per_atom": 1.6, "centre_eV": -12.25, "lower_mark_eV": -12.5, "upper_mark_eV": -11.6}, "Te 5p": {"electrons_per_atom": 4.5, "centre_eV": -3.91, "lower_mark_eV": -5.0, "upper_mark_eV": -2.5}, "S 3p": {"electrons_per_atom": 4.7, "centre_eV": -4.83, "lower_mark_eV": -5.3, "upper_mark_eV": -3.7}}, "states_at_the_fermi_level_per_eV_per_atom": 0.38, "mean_states_per_eV_per_atom_in_ranges_from_the_fermi_level": {"−1.5 to 0 eV": 0.42, "−0.3 to 0 eV": 0.36, "0 to 0.3 eV": 0.38, "0 to 1.5 eV": 0.47}, "shares_at_the_fermi_level_percent": {"Y 4d": 85, "Si 3p": 5, "Te 5p": 3, "the rest": 6}, "states_at_the_fermi_level_per_eV_per_atom_of_its_element": {"Y 4d": 0.6, "Si 3p": 0.1, "Te 5s": 0.002, "Te 5p": 0.061, "S 3p": 0.017}}, "structure": {"cell": {"a": 8.305, "c": 20.83}, "sites": [["Y", "6c", 0, 0, 0.2397], ["Y", "18h", 0.1633, 0.8367, 0.0928], ["Si", "9d", 0.5, 0, 0.5], ["Te", "9e", 0.5, 0, 0], ["S", "3b", 0, 0, 0.5]], "relaxed_in": "r²SCAN+rVV10", "starting_structure": "a calculated one from the Alexandria database"}, "ground_state": {"method": "r²SCAN+rVV10", "program": "our DFT code", "energy_above_hull_meV_per_atom": 86, "magnetic_order": "none"}, "notes_on_the_results": {"notes": ["Part of Y 4d lies far down, among the s bands, which pull its lower mark down to −7.4 eV, so that isn't given as a value.", "Within 1.5 eV of the Fermi level the density of states, per eV and atom and averaged over about 0.1 eV, is highest (0.96) at the lower end of that range. Within 1.5 eV of the Fermi level it is lowest (0.13) at −0.75 eV."]}, "run_times": {"this_property": ["Our DFT code, r²SCAN+rVV10 single point with density of states (15 atoms, 6×6×6 k-mesh, 10×10×10 k-mesh for the density of states): 49 s on 16 vCPUs (AMD EPYC)."]}}